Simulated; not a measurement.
{"formula": "CuGaTeS", "space_group": "Cc", "property": "band gap", "method": {"name": "HSE06, without phonons or spin–orbit coupling, but for the values that name the coupling", "program": "dft", "known_error": "In our tests on 80 compounds of Cu or Ag, HSE06 missed the measured gap by 0.35 eV on average, and was usually too narrow."}, "notes": ["The change that spin–orbit coupling makes to the gap is from HSE06 made self-consistent with it."], "values": {"band_gap_eV": 1.63, "gap_type": "direct", "valence_top_at": "Γ", "conduction_bottom_at": "Γ", "least_direct_gap_eV": 1.63, "band_gap_with_spin_orbit_eV": 1.55, "least_direct_gap_with_spin_orbit_eV": 1.55}, "structure": {"cell": {"a": 8.021, "b": 8.024, "c": 6.854, "beta": 124.91}, "sites": [["Cu", "4a", 0, 0.1517, 0], ["Ga", "4a", 0.0434, 0.3916, 0.4997], ["Te", "4a", 0.1457, 0.1189, 0.7502], ["S", "4a", 0.1525, 0.3752, 0.2495]], "relaxed_in": "r²SCAN", "starting_structure": "a calculated one from the Open Quantum Materials Database"}, "ground_state": {"method": "r²SCAN", "program": "dft", "energy_above_hull_meV_per_atom": 40, "band_gap_eV": 0.92, "band_gap_with_spin_orbit_eV": 0.89, "magnetic_order": "none"}, "run_times": {"this_property": ["HSE06 single point with band energies (8 atoms, 80 k-points, bands at 4 k-points): 3.4 min on 16 vCPUs (Intel Xeon).", "HSE06 single point (8 atoms, 3×3×3 k-mesh): 46 s on 16 vCPUs (AMD EPYC).", "HSE06+SOC single point (8 atoms, 3×3×3 k-mesh): 66 s on 16 vCPUs (AMD EPYC).", "Together these used 84 vCPU-minutes."]}}